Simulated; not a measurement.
{"formula": "NiPuF6", "space_group": "R-3", "property": "magnetic ground state among collinear orders", "method": {"name": "r²SCAN+U (U = 2.4 eV on Ni)", "program": "dft", "known_error": "On oxides and halides with a U in our tests, it told rightly whether a magnet has a net moment or is an antiferromagnet in 158 of 184, missed measured ordered moments by 0.3 μB on average, and gave an order to 10 of 11 that really have none."}, "notes": ["The moments are spins alone, and a site's is that within a sphere whose radius is about 0.4 of its atom's shortest bond.", "The values with spin–orbit coupling rest on a further run, with no atom moved and the spins started along c. All the others leave it out. A small change in an actinide's spin doesn't show that the coupling matters little.", "A partly filled 5f shell has several states in r²SCAN, and a calculation can end in one that is up to 0.1 eV per atom above the lowest, with another gap and another ranking of the magnetic orders.", "The moments on plutonium are the spins alone, without the orbital moment, which opposes the spin and is usually as large or larger. The real moments on plutonium, and their order, may be quite different, or they may vanish.", "r²SCAN puts the filled 5f levels of plutonium too high and the empty ones too low, so the real gap may be much wider than r²SCAN's, as it was by 1.5 to 2 eV in our tests of three dioxides."], "caution": "Some of these results are doubtful; see the notes after them.", "structure": {"cell": {"a": 5.179, "c": 15.034}, "sites": [["Ni", "3a", 0, 0, 0], ["Pu", "3b", 0, 0, 0.5], ["F", "18f", 0.015, 0.367, 0.7459]], "relaxed_in": "r²SCAN+U (U = 2.4 eV on Ni)", "starting_structure": "a calculated one from the Alexandria database"}, "values": {"magnetic_order": "ferrimagnetic", "kind_of_order_is_decided_in_this_method": true, "net_moment_μB_per_formula_unit": 2.0, "magnetisation_T": 0.2, "site_moments_μB": {"Ni": -1.76, "Pu": 3.49}, "with_spin_orbit": {"sizes_of_spin_moments_μB": {"Ni": 1.75, "Pu": 3.33}, "net_spin_moment_μB_per_formula_unit": 1.84}, "without_it_on_the_same_k_points": {"sizes_of_spin_moments_μB": {"Ni": 1.76, "Pu": 3.49}, "net_spin_moment_μB_per_formula_unit": 2.0}, "list_of_orders": [{"order": "the ground state's order (spins opposed in all of the Ni–Pu pairs at 3.90 Å, none of the Ni–Ni pairs at 5.18 Å and none of the Pu–Pu pairs at 5.18 Å)", "energy_meV_per_magnetic_atom": 0}, {"order": "spins opposed in 2/3 of the Ni–Pu pairs at 3.90 Å, 2/3 of the Ni–Ni pairs at 5.18 Å and 2/3 of the Pu–Pu pairs at 5.18 Å", "energy_meV_per_magnetic_atom": 2.5}, {"order": "spins opposed in half of the Ni–Pu pairs at 3.90 Å, 2/3 of the Ni–Ni pairs at 5.18 Å and 2/3 of the Pu–Pu pairs at 5.18 Å", "energy_meV_per_magnetic_atom": 3.7}]}, "ground_state": {"method": "r²SCAN+U", "program": "dft", "energy_above_hull_meV_per_atom": 56}, "notes_on_the_results": {"notes": ["By their coarse meshes of k-points, the list's energies can be several meV off.", "Spins are opposed in all of the Ni–Pu pairs at 3.90 Å and in none of the Ni–Ni pairs at 5.18 Å.", "This is the lowest state found from seven collinear starts. The list's distances and energies, per Ni or Pu atom, are from rougher runs with fewer k-points, on the structure relaxed from parallel spins. Some spins of a parallel start turned over by themselves, so there is no relaxed parallel state to compare with. The list leaves out further states, from +3.8 up."]}}